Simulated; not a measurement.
{"formula": "V3Cr2Ga2", "space_group": "C2/m", "property": "relaxed structure and formation energy", "method": {"name": "r²SCAN", "program": "dft", "known_error": "On magnetic metals in our tests, it missed measured formation enthalpies by 0.08 eV per atom and volumes by 2% on average. Its competing phases and elements may have used any of our builds. Put on one zero, their energies agreed within 0.13 meV per atom in nine of ten, but about one magnetic run in fifty ended in another state."}, "notes": ["A learned potential took the relaxation's first steps, and DFT finished it. No distortion of lower symmetry was looked for, except any that an order of spins or orbitals brings, so the crystal may be unstable against one.", "The hull is built from a list of measured and predicted phases of these elements, in the same method. Most of those were relaxed by a learned potential and then loosely by DFT, which in a few left the potential's cell as it was.", "In our tests the cohesive energies of 22 transition metals missed by 0.4 eV per atom on average, and a compound carries its elements' errors in proportion.", "The states at the Fermi level are averaged over about 0.1 eV.", "A label such as V1 counts that element's sites, in the structure's order.", "The formation energy is relative to bcc V, antiferromagnetic bcc Cr and α-Ga.", "Our list of phases has no other structure of this formula, so none was compared.", "r²SCAN puts the magnetic metals Cr, Fe and Co too low in energy beside many of their compounds, so one that has been made can seem unstable, most of all where that element is among its competing phases. In our tests, the formation energies of CoSb, Co₂P, Zr₂Co, HfCo₂, FeGe, FeSi and Cr₃Si lay about 0.1 to 0.2 eV per atom above measured ones, but those of Pt's alloys with Cr or Fe (CrPt₃, FePt, FePt₃ and Fe₃Pt) lay about as far below.", "r²SCAN can give a metal moments that are too large, or that the real one lacks, and can choose the wrong order."], "structure": {"cell": {"a": 9.096, "b": 3.115, "c": 6.764, "beta": 96.31}, "sites": [["V", "2a", 0, 0, 0], ["V", "4i", 0.1433, 0, 0.4282], ["Cr", "4i", 0.3018, 0, 0.8635], ["Ga", "4i", 0.4161, 0, 0.2751]], "relaxed_in": "r²SCAN", "before_relaxation": {"source": "a calculated one from the Alexandria database", "space_group": "C2/m", "cell": {"a": 9.053, "b": 3.076, "c": 6.683, "beta": 95.56}, "sites": [["V", "2a", 0, 0, 0], ["V", "4i", 0.1498, 0, 0.4185], ["Cr", "4i", 0.3011, 0, 0.8634], ["Ga", "4i", 0.417, 0, 0.2791]]}}, "values": {"formation_energy_eV_per_atom": -0.131, "energy_above_hull_meV_per_atom": 77, "cohesive_energy_eV_per_atom": 3.94, "band_gap_eV": 0.0, "states_at_fermi_level_per_eV_per_atom": 0.64, "unenhanced_sommerfeld_coefficient_mJ_per_K2_per_mol_of_atoms": 1.5, "density_g_per_cm3": 6.91, "volume_Å3_per_atom": 13.61, "magnetic_order": "antiferromagnetic", "kind_of_order_is_decided_in_this_method": true, "net_moment_μB_per_formula_unit": 0.0, "dimensions_of_bonding": 3, "is_polar": false, "nearest_neighbours_Å": {"V–Cr": 2.48, "V–V": 2.59, "V–Ga": 2.6}, "neighbours": {"V1": "6 Cr (4 at 2.48 and 2 at 2.99 Å), 4 Ga at 2.60 Å and 4 V (2 at 3.04 and 2 at 3.12 Å)", "V2": "6 V at 2.59 to 3.12 Å, 3 Cr (2 at 2.60 and 1 at 3.13 Å) and 5 Ga (2 at 2.64, 2 at 2.70 and 1 at 2.79 Å)", "Cr": "6 V (4 at 2.48 to 2.60 and 2 at 2.99 to 3.13 Å), 4 Ga (2 at 2.61, 1 at 2.83 and 1 at 2.86 Å) and 2 Cr at 2.67 Å [2 more Cr at 3.12 Å]", "Ga": "7 V at 2.60 to 2.79 Å and 4 Cr (2 at 2.61, 1 at 2.83 and 1 at 2.86 Å)"}, "shortest_distances_of_other_pairs_Å": {"Ga–Ga": 3.12}, "lowest_mixture_of_other_formulas": [{"formula": "VGa", "space_group": "P4/mmm", "share_of_atoms": 0.429, "formation_energy_eV_per_atom": -0.301, "structure_is_by_analogy": true}, {"formula": "V3Ga", "space_group": "Fm-3m", "share_of_atoms": 0.286, "formation_energy_eV_per_atom": -0.278, "structure_is_from": "our own calculations"}, {"formula": "Cr", "share_of_atoms": 0.286}], "energy_above_that_mixture_meV_per_atom": 77}, "run_times": {"relaxation_and_ground_state": ["The learned potential PET-OMat, first guess at the structure, which DFT may not use (7 atoms): 7 s on 4 vCPUs (AMD EPYC).", "r²SCAN single point (7 atoms, 108 k-points, spin-polarised): 39 s on 4 vCPUs (AMD EPYC).", "r²SCAN single point, 4 runs (7 atoms, spin-polarised, light settings): from 94 s (480 k-points) to 1.9 min (432 k-points) on 16 vCPUs (AMD EPYC), summing to 6.9 min.", "r²SCAN relaxation, 4 runs (spin-polarised): from 24 s (14 atoms, 216 k-points, 7 steps) to 43 s (7 atoms, 384 k-points, 10 steps) on 16 vCPUs (AMD EPYC), summing to 2.0 min.", "r²SCAN single point (7 atoms, 540 k-points, light settings): 17 s on 4 vCPUs (AMD EPYC).", "r²SCAN single point, 46 runs (spin-polarised): from 6 s (7 atoms, 540 k-points, light settings) to 30 s (14 atoms, 270 k-points, light settings) on 16 vCPUs (AMD EPYC), summing to 12 min.", "r²SCAN single point with band energies (14 atoms, 480 k-points, bands at 324 k-points, spin-polarised): 51 s on 16 vCPUs (AMD EPYC).", "Together these used 5.9 vCPU-hours."]}}